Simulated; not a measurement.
{"material": "Pm-3m TaIr₃(100) on I4/mcm W₂B(001)", "family": "joints between two conductors", "design": {"substrate": "W2B", "film": "TaIr3", "fit": 1}, "method": "One abrupt interface between two stoichiometric slabs in vacuum, at 0 K, with the film strained to the substrate. Indices are on the axes of each space group's standard setting. Each crystal was relaxed beforehand in r²SCAN+rVV10 in VASP. The learned potential PET-MAD ranked its faces and endings, and with D3 chose the arrangement, and but for magnetic metals and some other magnets set the film's thinning and inner displacements and each slab's far face, which DFT holds as they are. r²SCAN+rVV10 in our DFT code (PAW, 480 eV, dipole correction) relaxed up to 6 Å on each side of the interface, and the same atoms of each slab alone, for up to three pairs of endings. The values are those of the pair with the highest work of separation less the cost of its two cuts, which is the potential's less what the bare slabs gain in DFT.", "check_against_measurements": {"summary": "The works were compared with published values for 30 pairs. The 6 pairs of solid elements, whose values rest on estimated surface energies, were 0.27 J/m² off (root mean square), but the 24 of a metal on a carbide, nitride or boride, mostly measured as liquid drops and then raised by 28% (the median by which the solid metals' calculated surface energies exceed their liquids' measured surface tensions), were 1.3 J/m² too high on average, and their differences hardly beat predicting none (1.15 against 1.26 J/m²). The work functions of 41 faces, nearly all of elements, were 0.31 eV off, and 0.11 eV too low on average. Works between other compounds, and the distance, are unchecked. About a fifth of the library was added after this comparison: most of its magnets, ordered alloys and semimetals, every crystal of over 24 atoms, and those with Pr, Nd or a noble gas.", "properties": {"work of separation": {"bar": "missed, with an error in a change of 1.18 J/m², against a bar of 0.45 and 1.44 for predicting no change", "least_change_taken_as_resolved": "1.45 J/m²"}, "contact potential": {"bar": "missed, with an error in a change of 0.41 eV, against a bar of 0.30 and 0.82 for predicting no change", "least_change_taken_as_resolved": "0.45 eV"}}}, "warnings": ["Nothing tests how far the two crystals would react in time, or whether this interface could be grown. Other faces, endings or oxygen contents can give very different values."], "substrate": {"formula": "W2B", "space_group": "I4/mcm", "lattice_lengths_A": [5.542, 5.542, 4.753], "face": "(001)", "cells_in_the_ending": 1, "outer_planes_before_relaxing": "W₄, B₂ at 1.2 Å, W₄ at 2.4 Å", "on_the_relaxed_bare_face": "each element's outermost atom lies at a depth of 0.0 Å for W and 0.8 Å for B", "bare_work_function_eV": 5.16}, "film": {"formula": "TaIr3", "space_group": "Pm-3m", "lattice_lengths_A": [3.886, 3.886, 3.886], "face": "(100)", "cells_in_the_ending": 1, "outer_planes_before_relaxing": "Ir₂, TaIr at 1.9 Å", "on_the_relaxed_bare_face": "each element's outermost atom lies at a depth of 0.0 Å for Ir and 1.7 Å for Ta", "note": "The lattice lengths are the unstrained crystal's, and the bare levels the strained film's.", "bare_work_function_eV": 5.05}, "fit": "2 cells of TaIr₃(100) on 1 of W₂B(001), with [01-1] along [010], in 30.7 Å² and 54 atoms; the film is strained by +0.8% and +0.8% in the plane and −0.4% along its normal", "values": {"work_of_separation_J_per_m2": 7.03, "shortest_distance_across_A": 2.6, "contact_potential_eV": -0.1}, "standard_errors": {}, "definitions": {"work_of_separation_J_per_m2": "The energy to part the interface into two relaxed slabs, with the film still strained.", "shortest_distance_across_A": "The shortest distance between an atom of the substrate and one of the film.", "contact_potential_eV": "The film's work function less the substrate's, on the bare faces that join."}, "search": ["the learned potential PET-MAD, with D3's dispersion, relaxed 48 placings of 6 pairs of endings, and has a work of separation of 7.40 J/m² for this one", "W₂B ends, before relaxing and in one cell of its face, in W₄, B₂ at 1.2 Å, W₄ at 2.4 Å", "TaIr₃ ends, before relaxing and in one cell of its face, in Ir₂, TaIr at 1.9 Å"], "other_endings": ["in the same DFT with TaIr₃ ending in TaIr, Ir₂ at 1.9 Å, which ranks 0.49 J/m² behind: contact potential −0.06 eV and work of separation 6.53 J/m², with a bare work function of 5.10 eV for TaIr₃ and Ir–W nearest across (its joined cell's furthest atom, of W, moved 0.06 Å)", "in the same DFT with W₂B ending in B, W₄ at 1.2 Å, B₂ at 2.4 Å (the cut goes through a plane of B₂, and leaves it partly filled, with B) and TaIr₃ ending in TaIr, Ir₂ at 1.9 Å, which ranks 0.87 J/m² behind: contact potential −0.02 eV and work of separation 6.19 J/m², with a bare work function of 5.12 eV for W₂B, a bare work function of 5.10 eV for TaIr₃ and Ir–B nearest across (its joined cell's furthest atom, of B, moved 0.76 Å)"], "bonding": "shortest distance across 2.60 Å (Ir–W, the film's atom first); contacts within 1.17 times their covalent radii and 0.7 Å of both atoms' shortest: Ir–W 52.1 per nm² at 2.60–3.27 Å", "structure": {"cell_A": [[5.542, 0.0, 0.0], [0.0, 5.542, 0.0], [0.0, 0.0, 35.84]], "symbols": "B B W W W W B B W W W W B B W W W W B B W W W W B B W W W W Ta Ir Ir Ir Ta Ir Ir Ir Ta Ir Ir Ir Ta Ir Ir Ir Ta Ir Ir Ir Ta Ir Ir Ir", "substrate_atoms": 30, "positions_from_the_learned_potential_A": [[2.77, 2.77, 6.98], [0.0, 0.0, 6.98], [1.82, 0.95, 7.7], [3.73, 4.59, 7.69], [4.59, 1.82, 7.69], [0.96, 3.72, 7.7], [0.0, 5.54, 8.9], [2.77, 2.77, 8.9], [4.59, 3.72, 10.05], [0.95, 1.82, 10.05], [1.82, 4.59, 10.05], [3.72, 0.95, 10.05], [2.77, 2.77, 11.28], [0.0, 5.54, 11.28], [1.84, 0.94, 12.42], [3.71, 4.61, 12.43], [4.6, 1.84, 12.43], [0.94, 3.7, 12.42], [0.0, 5.54, 13.6], [2.77, 2.77, 13.61], [4.62, 3.7, 14.8], [0.93, 1.84, 14.81], [1.84, 4.61, 14.8], [3.7, 0.92, 14.8], [2.77, 2.77, 15.93], [0.0, 5.54, 15.94], [1.74, 1.03, 17.17], [3.8, 4.51, 17.16], [4.51, 1.73, 17.17], [1.04, 3.81, 17.18], [4.16, 4.15, 28.85], [4.15, 1.37, 28.86], [5.54, 2.76, 27.0], [2.77, 2.76, 27.0], [4.15, 4.14, 24.99], [4.16, 1.37, 25.04], [5.54, 2.76, 23.11], [2.77, 2.76, 23.1], [4.18, 4.12, 21.13], [4.12, 1.34, 21.17], [0.0, 2.75, 19.33], [2.77, 2.75, 19.13], [1.39, 1.38, 28.85], [1.38, 4.14, 28.86], [2.77, 5.53, 27.0], [5.54, 5.53, 27.0], [1.38, 1.37, 24.99], [1.38, 4.14, 25.04], [2.77, 5.53, 23.12], [5.54, 5.53, 23.1], [1.36, 1.4, 21.13], [1.42, 4.17, 21.17], [2.76, 5.53, 19.31], [5.53, 5.53, 19.13]], "relaxed_positions_A": [[2.77, 2.77, 6.98], [0.0, 0.0, 6.98], [1.82, 0.95, 7.7], [3.73, 4.59, 7.69], [4.59, 1.82, 7.69], [0.96, 3.72, 7.7], [0.0, 5.54, 8.9], [2.77, 2.77, 8.9], [4.59, 3.72, 10.05], [0.95, 1.82, 10.05], [1.82, 4.59, 10.05], [3.72, 0.95, 10.05], [2.77, 2.77, 11.28], [0.0, 5.54, 11.28], [1.83, 0.94, 12.44], [3.71, 4.6, 12.44], [4.61, 1.83, 12.44], [0.94, 3.7, 12.44], [0.0, 5.54, 13.63], [2.77, 2.77, 13.63], [4.61, 3.7, 14.82], [0.93, 1.83, 14.82], [1.83, 4.6, 14.81], [3.71, 0.93, 14.81], [2.77, 2.77, 15.97], [0.0, 5.54, 15.98], [1.72, 1.05, 17.21], [3.82, 4.49, 17.21], [4.48, 1.7, 17.23], [1.07, 3.83, 17.23], [4.16, 4.15, 28.88], [4.16, 1.37, 28.9], [5.54, 2.76, 27.03], [2.77, 2.76, 27.03], [4.16, 4.15, 25.03], [4.16, 1.38, 25.08], [5.54, 2.76, 23.15], [2.77, 2.76, 23.14], [4.17, 4.13, 21.17], [4.14, 1.36, 21.21], [0.0, 2.76, 19.38], [2.77, 2.76, 19.19], [1.39, 1.38, 28.88], [1.39, 4.14, 28.9], [2.77, 5.53, 27.03], [5.54, 5.53, 27.03], [1.39, 1.38, 25.03], [1.39, 4.15, 25.08], [2.77, 5.53, 23.17], [5.54, 5.53, 23.14], [1.37, 1.39, 21.17], [1.41, 4.17, 21.21], [2.77, 5.53, 19.35], [5.54, 5.53, 19.19]], "largest_force_eV_per_A": 0.028}, "run_times": ["structure search with the learned potential PET-MAD and D3 (54 atoms): 140 s on 16 vCPUs (AMD EPYC).", "r²SCAN+rVV10 relaxation of a slab in our DFT code, 7 runs (24 to 54 atoms): 34 to 196 s each on 16 vCPUs (AMD EPYC, Intel Xeon).", "r²SCAN+rVV10 single point of a slab in our DFT code, 7 runs (24 to 54 atoms): 26 to 120 s each on 16 vCPUs (AMD EPYC, Intel Xeon)."]}